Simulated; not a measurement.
{"formula": "ZnNiF4", "space_group": "Cmmm", "property": "relaxed structure and formation energy", "method": {"name": "r²SCAN+U (U = 2.4 eV on Ni)", "program": "dft", "known_error": "On oxides and halides with a U in our tests, it missed measured formation enthalpies by 0.03 eV per atom and volumes by 1% on average. Its competing phases and elements may have used any of our builds. Put on one zero, their energies agreed within 0.13 meV per atom in nine of ten, but about one magnetic run in fifty ended in another state."}, "notes": ["A learned potential took the relaxation's first steps, and DFT finished it. No distortion of lower symmetry was looked for, except any that an order of spins or orbitals brings, so the crystal may be unstable against one.", "The hull is built from a list of measured and predicted phases of these elements, in the same method. Most of those were relaxed by a learned potential and then loosely by DFT, which in a few left the potential's cell as it was.", "The energies of the metals with a U, and of O₂, F₂ and Cl₂, each have a shift that is fitted to measured formation enthalpies.", "In our tests on fluorides of Cr and Co, the method favoured the metal's higher valence by about 0.2 eV per metal atom, which bears on the energy above the hull.", "A label such as F1 counts that element's sites, in the structure's order.", "The formation energy is relative to hcp Zn, Ni's fitted energy and F₂'s fitted energy.", "Its gap is called direct or indirect in the zone of the magnetic cell, which is twice as large as the crystal's primitive cell and folds its bands.", "In our tests on five chlorides and bromides, the gap in r²SCAN with a U was up to 1.5 eV too narrow. We have tested no fluoride, whose gap may be several eV too narrow.", "r²SCAN+U can choose the wrong magnetic order, or give one to a crystal that really has none."], "values": {"formation_energy_eV_per_atom": -2.455, "energy_above_hull_meV_per_atom": 2, "band_gap_eV": 4.46, "gap_is_direct": true, "least_direct_gap_eV": 4.46, "density_g_per_cm3": 4.88, "volume_Å3_per_atom": 11.34, "magnetic_order": "antiferromagnetic", "kind_of_order_is_decided_in_this_method": true, "net_moment_μB_per_formula_unit": 0.0, "dimensions_of_bonding": 3, "is_polar": false, "nearest_neighbours_Å": {"Ni–F": 2.0, "Zn–F": 2.02}, "neighbours": {"Zn": "6 F (2 at 2.02 and 4 at 2.03 Å) [ZnF₆ octahedron, angles 80 to 100°]", "Ni": "6 F (2 at 2.00 and 4 at 2.02 Å) [NiF₆ octahedron, angles 80 to 100°]", "F1": "2 Ni at 2.02 Å and 1 Zn at 2.02 Å", "F2": "1 Ni at 2.00 Å and 2 Zn at 2.03 Å"}, "shortest_distances_of_other_pairs_Å": {"Zn–Zn": 3.1, "Ni–Ni": 3.1, "Zn–Ni": 3.66}, "lowest_mixture_of_other_formulas": [{"formula": "NiF2", "space_group": "P4_2/mnm", "share_of_atoms": 0.5, "formation_energy_eV_per_atom": -2.309, "structure_is_from": "the Materials Project"}, {"formula": "ZnF2", "space_group": "P4_2/mnm", "share_of_atoms": 0.5, "formation_energy_eV_per_atom": -2.605, "structure_is_from": "the Materials Project"}], "energy_above_that_mixture_meV_per_atom": 2}, "structure": {"cell": {"a": 6.63, "b": 6.62, "c": 3.101}, "sites": [["Zn", "2a", 0, 0, 0], ["Ni", "2c", 0.5, 0, 0.5], ["F", "4g", 0.3048, 0, 0], ["F", "4j", 0, 0.1981, 0.5]], "relaxed_in": "r²SCAN+U (U = 2.4 eV on Ni)", "before_relaxation": {"source": "a calculated one from the Open Quantum Materials Database", "space_group": "Cmmm", "cell": {"a": 6.485, "b": 6.5, "c": 3.084}, "sites": [["Zn", "2a", 0, 0, 0], ["Ni", "2c", 0.5, 0, 0.5], ["F", "4g", 0.305, 0, 0], ["F", "4j", 0, 0.1997, 0.5]]}}, "notes_on_the_results": {"notes": ["Through its 6 F, Zn shares edges with 2 Zn, and corners with 8 Ni. Through its 6 F, Ni shares edges with 2 Ni, and corners with 8 Zn.", "Another structure of this formula, one from the Materials Project in space group C2/c, lies 99 meV per atom above the crystal.", "Occupations of the d shells' natural orbitals, out of 1 for each spin, with U = 2.4 eV on Ni: Ni, majority 1.00 × 5 and minority 1.00 × 3, 0.10 × 2."]}, "run_times": {"relaxation_and_ground_state": ["The learned potential PET-OMat, first guess at the structure, which DFT may not use (6 atoms): 8 s on 4 vCPUs (AMD EPYC).", "r²SCAN+U single point, 11 runs: from 4 s (6 atoms, 128 k-points, spin-polarised) to 14 s (24 atoms, 32 k-points, spin-polarised, light settings) on 4 vCPUs (AMD EPYC), summing to 91 s.", "r²SCAN+U single point (12 atoms, 256 k-points, spin-polarised): 8 s on 16 vCPUs (AMD EPYC).", "r²SCAN+U relaxation (6 atoms, 128 k-points, spin-polarised, 6 steps): 13 s on 4 vCPUs (AMD EPYC).", "r²SCAN+U single point with band energies, 2 runs (12 atoms, 256 k-points, spin-polarised): 8 s (bands at 5 k-points) and 15 s (bands at 133 k-points) on 16 vCPUs (AMD EPYC).", "Together these used 16 vCPU-minutes."]}}